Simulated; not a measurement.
{"formula": "CaV2O5", "space_group": "Pmmn", "property": "infrared spectrum", "method": {"name": "PBEsol+U (U = 2.4 eV on V), from the harmonic vibrations at Γ and the Born charges", "program": "dft", "known_error": "In our tests of r²SCAN on 200 measured infrared and Raman lines of 41 crystals, half of the frequencies were within 1.6% and nine in ten within 7%, soft ones worst, but no intensity was compared with a measurement; none of those tests was in PBEsol+U."}, "notes": ["By symmetry, the optical modes are 8Ag + 3B1g + 5B2g + 8B3g, seen in Raman spectra alone; 7B1u + 7B2u + 4B3u, seen in infrared spectra alone; and 3Au, seen in neither.", "The lines are at their harmonic, transverse frequencies. Stability away from Γ wasn't calculated. Only some are described one by one, mostly the strongest. Intensities are areas, averaged over directions and for a mole of the formula as it's written. A relative one has the largest as 100, and is null where symmetry forbids the line. Brackets give the direction of the field that is absorbed. Only the main shares of the kinetic energy are given. A line with no motion named may still stretch bonds.", "The remaining notes are on the crystal's structure and ground state.", "r²SCAN+U can choose the wrong magnetic order, or give one to a crystal that really has none.", "A U can give moments to a compound with one d electron that really has none, as it does the metal SrVO₃, and VO₂, whose ions really pair."], "caution": "Some of these results are doubtful; see the notes after them.", "structure": {"origin_choice": 2, "cell": {"a": 3.57, "b": 11.334, "c": 4.94}, "sites": [["Ca", "2a", 0.25, 0.25, 0.1527], ["V", "4e", 0.25, 0.5966, 0.3876], ["O", "2b", 0.25, 0.75, 0.546], ["O", "4e", 0.25, 0.0745, 0.4645], ["O", "4e", 0.25, 0.624, 0.0597]], "relaxed_in": "r²SCAN+U (U = 1 eV on V)", "starting_structure": "a calculated one from the Materials Project"}, "values": {"infrared_active_lines": 18, "strongest_line_cm-1": 569, "its_intensity_km_per_mol": 1734, "total_intensity_km_per_mol": 6470, "highest_polar_longitudinal_frequency_cm-1": 997, "lines": [{"frequency_cm-1": 89, "symmetry": "Ag", "relative_intensity": null, "raman_active": true, "kinetic_energy": "V 38%, O 32%, Ca 30%"}, {"frequency_cm-1": 242, "symmetry": "B1u (∥ c)", "relative_intensity": 11, "raman_active": false, "kinetic_energy": "Ca 47%, O 30%, V 23%"}, {"frequency_cm-1": 368, "symmetry": "B3u (∥ a)", "relative_intensity": 17, "raman_active": false, "kinetic_energy": "O 87%"}, {"frequency_cm-1": 504, "symmetry": "B1u (∥ c)", "relative_intensity": 20, "raman_active": false, "kinetic_energy": "O 73%, V 27%"}, {"frequency_cm-1": 524, "symmetry": "B2u (∥ b)", "relative_intensity": 91, "raman_active": false, "kinetic_energy": "O 70%, V 30%", "motion": "stretches V–O"}, {"frequency_cm-1": 569, "symmetry": "B3u (∥ a)", "relative_intensity": 100, "raman_active": false, "kinetic_energy": "O 76%, V 24%", "motion": "stretches V–O"}, {"frequency_cm-1": 665, "symmetry": "B2u (∥ b)", "relative_intensity": 23, "raman_active": false, "kinetic_energy": "O 95%", "motion": "stretches V–O"}, {"frequency_cm-1": 877, "symmetry": "B2u (∥ b)", "relative_intensity": 10, "raman_active": false, "kinetic_energy": "O 75%, V 25%", "motion": "stretches V–O"}, {"frequency_cm-1": 912, "symmetry": "B1u (∥ c)", "relative_intensity": 68, "raman_active": false, "kinetic_energy": "O 75%, V 25%", "motion": "stretches V–O"}, {"frequency_cm-1": 929, "symmetry": "Ag", "relative_intensity": null, "raman_active": true, "kinetic_energy": "O 74%, V 25%", "motion": "stretches V–O"}], "all_absorbing_lines_cm-1": [121, 187, 195, 198, 224, 235, 242, 284, 360, 368, 414, 504, 524, 569, 634, 665, 877, 912], "their_relative_intensities": [0, 7, 6, 5, 1, 7, 11, 0, 2, 17, 4, 20, 91, 100, 1, 23, 10, 68]}, "ground_state": {"method": "r²SCAN+U", "program": "dft", "energy_above_hull_meV_per_atom": 0, "magnetic_order": "antiferromagnetic"}, "notes_on_the_results": {"notes": ["Perturbation theory here doesn't take r²SCAN+U with spin, so the crystal was relaxed again in PBEsol+U, with a U of 2.4 eV on V. These results are for that crystal, and the structure that is given is the one from which it began. The new cell is 0.8% smaller, and its gap on the k-mesh is 1.65 eV.", "The second strongest line, at 524 cm⁻¹, is 91% as strong as the strongest, so a small error could make them change places.", "The Born charges, as means over directions and each element's atoms, are 2.69 for Ca, 3.57 for V and −1.97 for O."]}, "run_times": {"this_property": ["PBEsol+U single point, 4 runs (16 atoms, spin-polarised): from 3 s to 15 s (both of those: 24 k-points, light settings) on 4 vCPUs, summing to 35 s.", "PBEsol+U single point (16 atoms, 216 k-points, spin-polarised): 33 s on 16 vCPUs (AMD EPYC).", "PBEsol+U search for the lowest filling of the orbitals, 2 runs (16 atoms, 18 k-points, spin-polarised, light settings): 19 to 21 s each on 4 vCPUs (Intel Xeon).", "PBEsol+U relaxation (16 atoms, 48 k-points, spin-polarised, 7 steps): 35 s on 16 vCPUs (Intel Xeon).", "PBEsol+U single point with band energies, 3 runs (16 atoms, 216 k-points, spin-polarised): from 24 s (bands at 70 k-points) to 42 s (bands at 121 k-points) on 16 vCPUs (Intel Xeon), summing to 1.7 min.", "PBEsol+U DFPT Γ-point phonons, permittivity and Born charges with their ground state (16 atoms, 80 k-points, 320-point k-mesh for the field's response in a reduced basis, spin-polarised): 11 min on 16 vCPUs (Intel Xeon).", "Together these used 3.8 vCPU-hours."]}}